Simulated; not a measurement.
{"formula": "NaBaMoN3", "space_group": "C2/c", "property": "band gap", "method": {"name": "HSE06, without phonons or spin–orbit coupling, but for the values that name the coupling", "program": "dft", "known_error": "In our tests on 150 semiconductors to which it gave 1 to 4 eV, HSE06 missed the measured gap by 0.3 eV on average, and was up to about 1 eV too narrow in ionic ones."}, "notes": ["Coordinates of k are in the reciprocal axes of the conventional cell."], "structure": {"cell": {"a": 5.961, "b": 11.19, "c": 5.602, "beta": 100.17}, "sites": [["Na", "4e", 0, 0.0705, 0.25], ["Ba", "4e", 0, 0.764, 0.25], ["Mo", "4e", 0, 0.451, 0.25], ["N", "4e", 0, 0.2881, 0.25], ["N", "8f", 0.2109, 0.4627, 0.9854]], "relaxed_in": "r²SCAN", "starting_structure": "a calculated one from the Alexandria database"}, "values": {"band_gap_eV": 2.07, "gap_type": "direct", "valence_top_at": "Γ", "conduction_bottom_at": "Γ", "least_direct_gap_eV": 2.07, "band_gap_with_spin_orbit_eV": 2.07}, "ground_state": {"method": "r²SCAN", "program": "dft", "energy_above_hull_meV_per_atom": 1, "band_gap_eV": 1.47, "magnetic_order": "none"}, "notes_on_the_results": {"notes": ["The conduction bands are as low at the zone-boundary point k = (0, 1, 0), to within 0.01 eV.", "Spin–orbit coupling doesn't change the gap in r²SCAN on this structure, and so is taken not to change HSE06's."]}, "run_times": {"this_property": ["HSE06 single point with band energies (12 atoms, 90 k-points, bands at 7 k-points): 28 s on 16 vCPUs (Intel Xeon).", "r²SCAN+SOC single point with band energies (12 atoms, 45 k-points, with a search for the band edges over many further k-points): 30 s on 16 vCPUs (Intel Xeon).", "Together these used 15 vCPU-minutes.", "Of these, the runs added for a study of the band edges with spin–orbit coupling (methods run: r²SCAN+SOC) used 8.0 vCPU-minutes.", "A calculation may also rest on runs that weren't added for it."]}}